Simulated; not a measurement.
{"formula": "Hf2TcIr", "space_group": "Fm-3m", "property": "plasma frequency and Fermi velocity", "method": {"name": "r²SCAN", "program": "The DFT code and BoltzTraP2 26.3.1", "known_error": "In our tests on 28 metals, its plasma frequencies missed the measured ones by 13% in the median and were mostly too high, most of all in the magnets Fe and FeSn, at 1.7 and 2.6 times the measured."}, "notes": ["BoltzTraP2 interpolated the bands from 12341 irreducible k-points. The sums over the Fermi surface are at 300 K, without spin–orbit coupling. The plasma frequency is Drude's, unscreened. All electrons are taken to have one mean free path λ, which isn't calculated. Correlations that make electrons heavier are left out."], "structure": {"cell": {"a": 6.498}, "sites": [["Hf", "8c", 0.25, 0.25, 0.25], ["Tc", "4a", 0, 0, 0], ["Ir", "4b", 0.5, 0.5, 0.5]], "relaxed_in": "r²SCAN", "starting_structure": "a calculated one from the Materials Project"}, "values": {"plasma_frequency_eV": 3.36, "rms_fermi_velocity_1e5_m_per_s": 6.85, "resistivity_times_mean_free_path_1e-16_ohm_m2": 31.9}, "ground_state": {"method": "r²SCAN", "program": "dft", "energy_above_hull_meV_per_atom": 0, "magnetic_order": "none"}, "notes_on_the_results": {"notes": ["On their own k-mesh, these sums have 0.16 states per eV and atom at the Fermi level."]}, "run_times": {"this_property": ["r²SCAN single point with band energies, 10 runs (4 atoms, 9×9×9 k-mesh): from 5 s (bands at 45 k-points) to 42 s (bands at 320 k-points) on 4 vCPUs (Intel Xeon), summing to 3.0 min.", "r²SCAN single point with band energies, 8 runs (4 atoms, 9×9×9 k-mesh): from 12 s (bands at 1,661 k-points) to 24 s (bands at 2,468 k-points) on 16 vCPUs (Intel Xeon), summing to 2.4 min.", "BoltzTraP2, band interpolation and Boltzmann transport, 5 runs (4 atoms, 4 bands): from 9 s (45 irreducible k-points) to 40 s (1,661 irreducible k-points) on 4 vCPUs (Intel Xeon), summing to 83 s.", "BoltzTraP2, band interpolation and Boltzmann transport, 2 runs (4 atoms, 4 bands): 3.8 min (4,495 irreducible k-points) and 27 min (12,341 irreducible k-points) on 32 vCPUs (AMD EPYC).", "Together these used 17 vCPU-hours."]}}